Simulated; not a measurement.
{"formula": "Ba4B2ON4", "space_group": "Cmce", "property": "refractive index and optical absorption", "method": {"name": "r²SCAN by independent particles, moved to HSE06's gap, without excitons, local fields, phonons or spin–orbit coupling", "program": "dft", "known_error": "In our tests on 54 crystals with direct gaps over 1.2 eV, it missed the refractive index measured below the gap by 3% on average, while Abbe numbers were about a quarter too high, and absorption near the edge was often only half the measured."}, "notes": ["The onsets share the error of HSE06's gap. In our tests on 150 semiconductors to which it gave 1 to 4 eV, HSE06 missed the measured gap by 0.3 eV on average, and was up to about 1 eV too narrow in ionic ones.", "Coordinates of k are in the reciprocal axes of the conventional cell.", "The remaining notes are on the crystal's structure and ground state.", "The gap in r²SCAN is typically 20 to 30% too narrow, by our tests."], "values": {"refractive_index_at_long_wavelengths": 2.04, "electronic_permittivity": 4.16, "refractive_index_at_589_nm": 2.1, "refractive_index_at_589_nm_by_polarisation": {"along a": 2.06, "along b": 2.12, "along c": 2.12}, "birefringence_at_long_wavelengths": 0.056, "birefringence_at_589_nm": 0.062, "abbe_number": 23, "onset_of_direct_absorption_at_1_per_μm_eV": 4.27, "onset_above_band_gap_eV": 0.27, "onset_of_direct_absorption_at_10_per_μm_eV": 4.56, "direct_absorption_at_589_nm_per_μm": 0, "efficiency_of_an_ideal_solar_cell_0.5_μm_thick_by_direct_absorption_percent": 0.0}, "structure": {"cell": {"a": 15.812, "b": 7.295, "c": 7.323}, "sites": [["Ba", "8d", 0.1741, 0, 0], ["Ba", "8f", 0, 0.1937, 0.3064], ["B", "8d", 0.3623, 0, 0], ["O", "4a", 0, 0, 0], ["N", "16g", 0.1342, 0.1299, 0.6289]], "relaxed_in": "r²SCAN", "starting_structure": "a measured one from the Crystallography Open Database"}, "ground_state": {"method": "r²SCAN", "program": "dft", "energy_above_hull_meV_per_atom": 0, "magnetic_order": "none"}, "notes_on_the_results": {"notes": ["Every transition is moved up by 0.75 eV, which makes the least direct gap 4.21 eV, as in HSE06. The band gap in HSE06 is 4.00 eV, and without phonons nothing is absorbed between the two.", "The transition across r²SCAN's least direct gap, at a point near k = (0, 0.25, 0), is forbidden or nearly so: its Kane energy 2|p|²/m is under 0.01 eV. The first transition at that point whose mean Kane energy is 1 eV or more lies 0.89 eV higher.", "Some polarisation reaches 1 per μm at 4.26 eV, and at 4.41 eV all of them do, a spread of 0.15 eV. By axis, it is first reached at 4.41 eV along a, 4.30 eV along b and 4.26 eV along c.", "Up to 11 eV, the mean ε₂, smoothed, has peaks of 3.1 at 5.0 eV, 5.2 at 6.6 eV and 5.6 at 8.2 eV."]}, "run_times": {"this_property": ["HSE06 single point with band energies, 2 runs (22 atoms, 3×3×3 k-mesh): 64 s (bands at 2 k-points) and 1.8 min (bands at 1 k-point) on 16 vCPUs (AMD EPYC).", "r²SCAN single point with independent-particle optics, 2 runs (22 atoms, 36 k-points): 14 s (1 k-point for the optics, 80 empty bands) and 36 min (122 empty bands) on 4 vCPUs.", "Together these used 3.2 vCPU-hours."]}}